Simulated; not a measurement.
{"formula": "Mg4MnO5", "space_group": "C2/m", "property": "dielectric response", "method": {"name": "r²SCAN+U (U = 1.7 eV on Mn) finite displacements for the vibrations and the Born charges, by forces and Berry phases, and HSE06 perturbation theory for the electronic permittivity, at 0 K, in its magnetic order and averaged over that order's domains", "program": "dft", "known_error": "In our tests of this method on magnetic insulators in which HSE06 gave a value, most of them with a U, the electronic permittivity was typically 5% from the measured one (12 crystals, whose mean errors reached 10%), and the static one typically 7% (15, many measured at room temperature, whose mean errors reached 21%)."}, "notes": ["Perturbation theory here doesn't take r²SCAN with spin, so the electronic permittivity is HSE06's, on the same structure.", "The indices and the reflectance, at normal incidence, hold well below the gap and above the vibrations, and the polarisability is by Clausius and Mossotti's relation. A single permittivity is a mean over directions, and the single index and the reflectance follow from the mean electronic permittivity. The principal indices are listed lowest first, and the birefringence is their spread.", "Tensors have x along a and y in the plane of a and b, and a Born tensor is that of the atom at its site's listed position, with a row for each direction of the field. An element's sites are numbered in the structure's order.", "The listed frequencies are harmonic, at Γ and transverse, with each degenerate set given once. Stability away from Γ wasn't calculated.", "The remaining notes are on the crystal's structure and ground state.", "In our tests on oxides of divalent Mn or Ni, the gap in r²SCAN with a U was mostly too narrow, by up to 1.8 eV.", "r²SCAN+U can choose the wrong magnetic order, or give one to a crystal that really has none."], "values": {"static_permittivity": 11.6, "electronic_permittivity": 3.28, "ionic_permittivity": 8.37, "refractive_index": 1.81, "principal_refractive_indices": [1.807, 1.809, 1.814], "birefringence": 0.006, "reflectance_below_the_gap": 0.083, "electronic_polarisability_Å3_per_formula_unit": 9.94, "static_permittivity_tensor": [[11.7, 0, 0], [0, 11.6, 0], [0, 0, 11.6]], "electronic_permittivity_tensor": [[3.27, 0, 0], [0, 3.29, 0], [0, 0, 3.27]], "born_charges_e": [{"site": "Mg1", "mean": 2.03, "tensor": [[2.15, 0, 0.02], [0, 2.0, 0], [0.02, 0, 1.95]]}, {"site": "Mg2", "mean": 2.03, "tensor": [[1.95, 0, -0.04], [0, 2.0, 0], [-0.03, 0, 2.15]]}, {"site": "Mn", "mean": 2.22, "tensor": [[2.2, 0, 0.01], [0, 2.29, 0], [0, 0, 2.17]]}, {"site": "O1", "mean": -2.04, "tensor": [[-2.02, 0, 0.08], [0, -2.0, 0], [-0.04, 0, -2.11]]}, {"site": "O2", "mean": -2.06, "tensor": [[-2.0, 0, -0.14], [0, -1.94, 0], [-0.11, 0, -2.24]]}, {"site": "O3", "mean": -2.09, "tensor": [[-2.19, 0, 0.11], [0, -2.21, 0], [0.14, 0, -1.89]]}], "infrared_active_frequencies_cm-1": [175, 214, 244, 260, 342, 343, 358, 372, 381, 393, 398, 416, 440, 535, 564], "permittivity_that_each_adds": [0.28, 0.22, 0.22, 0.08, 0.49, 1.72, 1.49, 0.98, 1.64, 0.35, 0.28, 0.34, 0.24, 0.03, 0.02], "other_optical_frequencies_cm-1": [248, 270, 270, 317, 358, 382, 402, 402, 421, 478, 542, 598], "highest_polar_longitudinal_frequency_cm-1": 691}, "structure": {"cell": {"a": 10.002, "b": 3.003, "c": 7.392, "beta": 119.58}, "sites": [["Mg", "4i", 0.2003, 0, 0.7976], ["Mg", "4i", 0.401, 0, 0.5989], ["Mn", "2a", 0, 0, 0], ["O", "2c", 0, 0, 0.5], ["O", "4i", 0.2032, 0, 0.3067], ["O", "4i", 0.395, 0, 0.1066]], "relaxed_in": "r²SCAN+U (U = 1.7 eV on Mn)", "starting_structure": "a calculated one from the Alexandria database"}, "ground_state": {"method": "r²SCAN+U", "program": "dft", "energy_above_hull_meV_per_atom": 16, "magnetic_order": "antiferromagnetic"}, "notes_on_the_results": {"notes": ["Of the 8.37 that the ions add to the mean permittivity, 1.72 comes from the vibration at 343 cm⁻¹ (kinetic energy 72% O and 25% Mg), 1.64 from that at 381 cm⁻¹ (71% O and 29% Mg) and 1.49 from that at 358 cm⁻¹ (50% Mg and 43% O). The lowest vibration that adds 0.1 or more is at 175 cm⁻¹ (72% Mn, 17% Mg and 11% O), and adds 0.28. The polar vibrations' mean frequency, weighted by what each adds and taken over inverse squares, is 334 cm⁻¹.", "The lowest optical vibration's kinetic energy is 72% Mn, 17% Mg and 11% O, and the highest one's 78% O and 22% Mg.", "The structure's symmetry forbids piezoelectricity.", "For comparison, the crystal was relaxed again and calculated wholly in PBEsol, with a U of 3.9 eV on Mn. Its volume there is 0.6% larger. Its gap on the k-mesh is then 2.81 eV. That gives a mean electronic permittivity of 3.60 and a static one of 12.4, with the lowest vibration at 170 cm⁻¹. That relaxation, and any run in PBEsol with phonons or Berry phases, count in this record's times, but not in its values."]}, "run_times": {"this_property": ["r²SCAN+U finite-difference Γ-point phonons with their ground state (20 atoms, 60 k-points, spin-polarised): 3.8 min on 16 vCPUs (AMD EPYC).", "r²SCAN+U single point with Berry-phase polarisation, 31 runs (20 atoms, 80 k-points, spin-polarised): 9 to 26 s each on 16 vCPUs (AMD EPYC), summing to 9.5 min.", "HSE06 single point (20 atoms, 18 k-points, spin-polarised): 21 s on 16 vCPUs (AMD EPYC).", "HSE06 DFPT permittivity and Born charges with their ground state (20 atoms, 18 k-points, further k-points of its own for the field's response, spin-polarised): 5.1 min on 16 vCPUs (AMD EPYC).", "PBEsol+U single point (20 atoms, 60 k-points, spin-polarised): 12 s on 4 vCPUs (AMD EPYC).", "PBEsol+U single point (20 atoms, 210 k-points, spin-polarised): 15 s on 16 vCPUs (AMD EPYC).", "PBEsol+U relaxation (20 atoms, 60 k-points, spin-polarised, 5 steps): 7 s on 16 vCPUs (AMD EPYC).", "PBEsol+U single point with band energies, 2 runs (20 atoms, 210 k-points, spin-polarised): 13 s (bands at 14 k-points) and 25 s (bands at 149 k-points) on 16 vCPUs (AMD EPYC).", "PBEsol+U DFPT Γ-point phonons, permittivity and Born charges with their ground state (20 atoms, 80 k-points, further k-points of its own for the field's response, spin-polarised): 1.7 min on 16 vCPUs (AMD EPYC).", "Together these used 5.7 vCPU-hours."]}}